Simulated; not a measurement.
{"formula": "NaRaTiNbO6", "space_group": "F-43m", "property": "refractive index and optical absorption", "method": {"name": "r²SCAN by independent particles, moved to HSE06's gap, without excitons, local fields, phonons or spin–orbit coupling", "program": "dft", "known_error": "In our tests on 54 crystals with direct gaps over 1.2 eV, it missed the refractive index measured below the gap by 3% on average, while Abbe numbers were about a quarter too high, and absorption near the edge was often only half the measured."}, "notes": ["The onsets share the error of HSE06's gap. In our tests on 25 oxides of early transition metals to which it gave 2 to 4 eV, HSE06 missed the measured gap, mostly an edge of absorption, by 0.4 eV on average, and was usually too wide.", "The remaining notes are on the crystal's structure and ground state.", "Nearly all the compounds of Ra from which the hull is built are copies of like elements' compounds, so a missing competing phase is likelier than usual.", "The gap in r²SCAN is typically 20 to 30% too narrow, by our tests."], "structure": {"cell": {"a": 8}, "sites": [["Na", "4a", 0, 0, 0], ["Ra", "4b", 0.5, 0.5, 0.5], ["Ti", "4c", 0.25, 0.25, 0.25], ["Nb", "4d", 0.75, 0.75, 0.75], ["O", "24g", 0.0009, 0.25, 0.25]], "relaxed_in": "r²SCAN", "starting_structure": "a guess, made by putting other elements into another crystal's structure, with its cell estimated from like compounds, by learned potentials and a fit to DFT's volumes"}, "values": {"refractive_index_at_long_wavelengths": 2.28, "electronic_permittivity": 5.2, "refractive_index_at_589_nm": 2.39, "abbe_number": 14, "onset_of_direct_absorption_at_1_per_μm_eV": 3.29, "onset_above_band_gap_eV": 0.27, "onset_of_direct_absorption_at_10_per_μm_eV": 3.66, "direct_absorption_at_589_nm_per_μm": 0, "efficiency_of_an_ideal_solar_cell_0.5_μm_thick_by_direct_absorption_percent": 2.6}, "ground_state": {"method": "r²SCAN", "program": "dft", "energy_above_hull_meV_per_atom": 53, "magnetic_order": "none"}, "notes_on_the_results": {"notes": ["Every transition is moved up by 0.97 eV, which makes the least direct gap 3.02 eV, as in HSE06. That is also its band gap.", "The transition across r²SCAN's least direct gap, at Γ, is weak: its Kane energy 2|p|²/m is 0.03 eV, as a mean over polarisations. Several states lie at each end, and the Kane energy is summed over those at one end. The first transition at that point whose mean Kane energy is 1 eV or more lies 0.34 eV higher.", "Up to 10 eV, the mean ε₂, smoothed by 0.1 eV, has peaks of 7.4 at 5.9 eV and 4.3 at 8.1 eV.", "Sunlight (AM1.5G) offers 1.7 mA/cm² above the band gap of 3.02 eV, of which a film 500 nm thick on a mirror, with no reflection at its front, absorbs 1.0. With only the radiative loss of a perfect absorber with that gap, a film's efficiency would be 2.6%."]}, "run_times": {"this_property": ["HSE06 single point (10 atoms, 4×4×4 k-mesh): 26 s on 16 vCPUs (Intel Xeon).", "r²SCAN single point with independent-particle optics, 2 runs (10 atoms, 5×5×5 k-mesh): 14 s (1 k-point for the optics, 30 empty bands) and 68 s (44 empty bands, k·p interpolation between the k-points) on 4 vCPUs (Intel Xeon).", "Together these used 12 vCPU-minutes."]}}